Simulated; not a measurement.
{"formula": "CaMg2Au2Ga2", "space_group": "R-3m", "property": "plasma frequency and Fermi velocity", "method": {"name": "r²SCAN", "program": "The DFT code and BoltzTraP2 26.3.1", "known_error": "In our tests on 28 metals, its plasma frequencies missed the measured ones by 13% in the median and were mostly too high, most of all in the magnets Fe and FeSn, at 1.7 and 2.6 times the measured."}, "notes": ["BoltzTraP2 interpolated the bands from 438 irreducible k-points. The sums over the Fermi surface are at 300 K, without spin–orbit coupling. The plasma frequency is Drude's, unscreened. All electrons are taken to have one mean free path λ, which isn't calculated. Correlations that make electrons heavier are left out."], "structure": {"cell": {"a": 4.457, "c": 25.087}, "sites": [["Ca", "3a", 0, 0, 0], ["Mg", "6c", 0, 0, 0.1334], ["Au", "6c", 0, 0, 0.2457], ["Ga", "6c", 0, 0, 0.4108]], "relaxed_in": "r²SCAN", "starting_structure": "a calculated one from the Alexandria database"}, "values": {"plasma_frequency_eV": 5.7, "rms_fermi_velocity_1e5_m_per_s": 8.57, "resistivity_times_mean_free_path_1e-16_ohm_m2": 13.5, "lowest_plasma_frequency_eV": 4.9, "highest_plasma_frequency_eV": 6.06, "resistivity_times_mean_free_path_along_best_axis_1e-16_ohm_m2": 12.5, "resistivity_times_mean_free_path_along_worst_axis_1e-16_ohm_m2": 16.1}, "ground_state": {"method": "r²SCAN", "program": "dft", "energy_above_hull_meV_per_atom": 33, "magnetic_order": "none"}, "notes_on_the_results": {"notes": ["The plasma frequency is 6.06 eV in the ab plane and 4.90 along c, with a root mean square of 5.70. On their own k-mesh, these sums have 0.35 states per eV and atom at the Fermi level.", "The resistivity times λ is 12.5 × 10⁻¹⁶ Ω m² in the ab plane and 16.1 along c, with a harmonic mean of 13.5."]}, "run_times": {"this_property": ["r²SCAN single point with band energies, 2 runs (7 atoms, 392 k-points): 19 s (bands at 66 k-points) and 29 s (bands at 169 k-points) on 4 vCPUs (AMD EPYC).", "r²SCAN single point with band energies, 3 runs (7 atoms, 392 k-points): from 10 s (bands at 438 k-points) to 14 s (bands at 320 k-points) on 16 vCPUs (AMD EPYC), summing to 38 s.", "BoltzTraP2, band interpolation and Boltzmann transport, 3 runs (7 atoms, 6 bands): from 11 s (169 irreducible k-points) to 13 s (438 irreducible k-points) on 4 vCPUs, summing to 37 s.", "Together these used 16 vCPU-minutes."]}}